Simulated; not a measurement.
{"step": "Rh(EtCp)(cod)* + O* → Rh(cyclo[C(CHCH3)CHCHCHCH])(cod)* + OH*", "covered_by": "O*, 12 in the cell, or 7.6 a nm²", "abbreviations": {"EtCp": "ethylcyclopentadienyl, C7H9", "cod": "1,5-cyclooctadiene, C8H12"}, "face": "Rh(111)", "about": "Part of a network of reactions for the thermal atomic layer deposition of Rh on itself. The slab was cut from the crystal at rev-vdW-DF2's lattice (a = 3.811 Å), and is 6.6 Å thick, with its lowest 50% of atoms held. In rev-vdW-DF2's tests of this slab with Cl, CO and an adatom, a finer k-mesh than the energies' moved an energy of adsorption by up to 0.01 eV (0.6%), a wider cell (where the site was the same) by 0.04 eV (2.1%), and more held layers by 0.06 eV (3.0%), where the percentages are of those energies' mean size. The clean slab has no moment in rev-vdW-DF2, but r²SCAN+rVV10 has a magnetic state that is 3 meV an atom lower, which isn't used.", "method": "Plane-wave PAW DFT in our DFT code. rev-vdW-DF2 made the structures and vibrations, from starts that learned potentials proposed, and r²SCAN+rVV10, optB88-vdW and RPBE are single points on those structures. optB88-vdW is close kin to rev-vdW-DF2, so their agreement shows little. RPBE has no dispersion, so it binds large fragments too weakly, to the slab and to each other. A star marks what is adsorbed. Energies are electronic, with no zero-point energy unless they say so. PET-MAD ran with D3 dispersion. The slab is Rh100, with its lowest 50 atoms held, in a cell of 1.57 nm² by 27.5 Å, with a dipole correction. Its k-mesh is 2×2 shifted for structures and 3×3 for energies, which are extrapolated from a Gaussian smearing of 0.2 eV. Each energy had a search for lower electronic states. rev-vdW-DF2's also tested for a magnet, and the other methods have spin only where it found one. In a bond or a structure the slab's atoms are marked (s) and the layer's (l), and z is from the slab's highest atom under the layer alone. Atoms count as bonded within 1.22 times the sum of their covalent radii plus 0.1 Å, and hollows of different stacking aren't told apart. Wavenumbers are with the slab held still, so by the reduced mass the stretch of a bond to one of its atoms is too low, by up to about half where that atom is much the lighter. The layer is held still too, so the stretch of a heavy atom's bond to one of its light atoms can be several times too low. The layer's copies are spectators, and whatever the equation names is added to them. Every structure has that same count, which stay whole on the slab but are arranged anew, and its energy is taken against the layer alone, as its own search arranged it, which needn't be the lowest way. What is added can squeeze the spectators into the rest of a small cell, which can cost more than on a wide face at this coverage. Only a metal atom that is added, bare or in a complex, may bond to spectators, and not if one of its ligands is their like. Any other bond to one counts as another species, and so as another step. Whether such a layer would form, or last at a process's temperature, isn't tested here. Each reactant and product is at its lowest found, in a cell of its own with the whole layer. But Rh(EtCp)(cod)* was sought by landing the free molecule, so a lower form may lie behind a barrier. A path may pass through such a form, and the values still count from the given one.", "the_layer_alone_in_rev-vdW-DF2": {"copies_by_their_bonds": {"O to 3 Rh": 12}}, "search": "The learned potential PET-MAD began 18 scans and 40 guesses with the bonds half made, tried tops in 64 further arrangements of the spectators, and refined the lowest. DFT tried 3 of its lowest paths, and a lower one may exist. Moves between sites, of the spectators too, are taken to be faster than the step.", "known_errors": ["Against 15 barriers of small molecules on Ru, Rh, Ir and NiAl, derived from measurements (three are those of functionals that match molecular beams, one of them RPBE), the mean absolute error was 0.41 eV (46% of the mean size) in rev-vdW-DF2, 0.50 (55%) in r²SCAN+rVV10, 0.35 (39%) in optB88-vdW and 0.16 (18%) in RPBE. On average rev-vdW-DF2 put the 7 from the gas 0.56 eV (77%) too low, the 5 splittings on the surface 0.29 eV (31%) too low and the 3 recombinations 0.28 eV (22%) too high. In rev-vdW-DF2, 29 differences between them of over 0.2 eV (0.87 on average) were 58% off, and 86% had the right sign. So rev-vdW-DF2 missed our pass mark (0.2 eV and 25%, with differences under 50% off and 85% right in sign). RPBE met it. Trends between faces are barely tested. No measured case had a halogen, a precursor or a large ligand, or was on Mo or a silicide.", "In all 26 whole reactions that were checked against tabulated enthalpies (of metal halides, carbonyls and RuO₄), all four methods put the way from the gaseous precursor to the film too far uphill, by a mean 1.6 to 1.9 eV a molecule (47% to 57% of the mean size). Their spread doesn't show this error, and how it's shared among the steps is unknown.", "That check is of clean faces. Among spectators only two values were checked, water's binding among O on Ru and CO's barrier to burning among O on Rh (with 0.44 of a layer, against the measured 0.5), and the mean absolute error was 0.18 eV (20% of the mean size) in rev-vdW-DF2, 0.33 (37%) in r²SCAN+rVV10, 0.18 (21%) in optB88-vdW and 0.27 (30%) in RPBE. These are too few for a pass.", "A lower arrangement may exist. A fragment that is no step's reactant has seldom had such a start.", "Of 161 random states and tops on covered faces, a search twice as long from another seed found one lower by over 0.1 eV for 29 (18%), by 1.12 eV at most, and only a higher one for 25. It found one for 1 of the 2 that had none.", "In 14 random cases with no spin in the narrower cells, VASP's r²SCAN+rVV10 gave the saddles' heights over their two ends within 0.008 eV of this program's on average (1.0% of their mean size), and 0.04 eV at worst."], "outcome": "The top is a saddle that was converged on DFT's forces, with a negative curvature along its mode. DFT relaxations from its two sides gave the structures before and after it. Those could stop at 0.05 eV/Å, so either may be a shelf and no true minimum.", "top_above_the_reactants_eV": {"covered": {"rev-vdW-DF2": 0.73, "r²SCAN+rVV10": 0.74, "optB88-vdW": 0.77, "RPBE": 0.97, "range": "0.24 eV, 30% of their mean size (0.04 eV without RPBE)"}, "clean": {"rev-vdW-DF2": 0.97, "r²SCAN+rVV10": 0.99, "optB88-vdW": 1.04, "RPBE": 1.14}}, "rise_of_the_top_from_the_clean_face_eV": {"r²SCAN+rVV10": 0.97, "optB88-vdW": 0.56, "RPBE": 0.48, "signs": "agree"}, "rates": {"about": "By transition-state theory, at kT/h over the highest in free energy of the top and the two sides, with no tunnelling, diffusion or count of equivalent paths. Where two fragments meet, a constant is per site, and is to be multiplied by both coverages. The adsorbate's atoms vibrate harmonically on a rigid slab, with imaginary modes and those under 50 cm⁻¹ raised to that, which understates the entropy of what is loosely bound. They leave out the layer's own vibrations and the entropy of its arrangements. The products apart have no energy here, so no rise to them is counted.", "°C": [200, 300, 400], "forward": {"rev-vdW-DF2_zero_point_change_to_the_top_eV": -0.18, "rev-vdW-DF2_prefactor_over_the_top_at_300_°C_per_s": "3.0e+12", "log10_rate_constant_per_s": {"rev-vdW-DF2": [6.6, 7.6, 8.4], "r²SCAN+rVV10": [6.4, 7.5, 8.3], "optB88-vdW": [6.1, 7.2, 8.1], "RPBE": [4.0, 5.5, 6.6], "range": [2.6, 2.1, 1.8], "range_without_RPBE": [0.5, 0.4, 0.3]}}}, "in_rev-vdW-DF2": {"apart": {"Rh(EtCp)(cod)*": "it lies clear of the slab", "O*": "O to 3 Rh"}, "along_the_path": {"before": {"eV_against_the_top_on_the_structures_mesh": -0.91, "parting_C6–H8_Å": 1.1, "forming_H8–O38_Å": 2.73, "bonded": "O to 3 Rh"}, "top": {"eV_against_the_top_on_the_structures_mesh": 0.0, "parting_C6–H8_Å": 1.41, "forming_H8–O38_Å": 1.21, "bonded": "O to 3 Rh"}, "after": {"eV_against_the_top_on_the_structures_mesh": -0.64, "parting_C6–H8_Å": 2.58, "forming_H8–O38_Å": 0.98, "bonded": "O to 2 Rh"}}, "at_the_top": {"bonds_to_the_slab_Å": {"O38–Rh(s)": [2.05, 2.09, 2.21]}, "own_bonds_Å": {"C2–C6": 1.51, "Rh1–C9": 2.35, "C6–C9": 1.42, "Rh1–C10": 2.24, "C9–C10": 1.45, "Rh1–C12": 2.22, "C10–C12": 1.42, "Rh1–C14": 2.24, "C12–C14": 1.43, "Rh1–C16": 2.25, "C9–C16": 1.45, "C14–C16": 1.42, "Rh1–C18": 2.18, "Rh1–C20": 2.18, "C18–C20": 1.4, "C20–C22": 1.51, "C22–C25": 1.54, "Rh1–C28": 2.15, "C25–C28": 1.52, "Rh1–C30": 2.14, "C28–C30": 1.42, "C30–C32": 1.51, "C18–C35": 1.51, "C32–C35": 1.54, "H8–O38": 1.21}, "bader_charge_e": 0.11, "bader_charges_e": {"Rh1": 0.5, "C2": 0.03, "C6": -0.1, "C9": -0.04, "C10": -0.1, "C12": -0.08, "C14": -0.07, "C16": -0.09, "C18": -0.1, "C20": -0.07, "C22": 0.06, "C25": 0.05, "C28": -0.08, "C30": -0.09, "C32": 0.06, "C35": 0.05, "O38": -0.84}, "work_function_eV": {"the_layer_alone": 6.37, "with_it": 4.32}, "wavenumbers_cm-1": "1393i 27 33 35 47 58 65 76 108 127 136 157 165 179 221 224 235 261 302 314 322 334 357 361 373 415 431 451 463 496 506 551 560 624 668 675 685 756 777 794 802 811 820 827 845 848 859 875 877 892 896 942 955 965 979 980 994 1021 1037 1045 1054 1056 1070 1071 1115 1135 1157 1168 1183 1196 1202 1211 1220 1248 1279 1284 1301 1314 1319 1339 1351 1355 1359 1369 1400 1416 1420 1422 1430 1433 1450 1465 1480 1493 2899 2904 2921 2924 2956 2958 2966 2973 2980 2984 2992 3006 3011 3011 3028 3030 3129 3139 3145 3153", "to_the_nearest_spectators_Å": ["H36–O(l) 2.40", "O38–O(l) 2.67", "H17–O(l) 2.72"], "structure_Å": "Rh1 0.00 0.00 4.83; C2 4.14 -0.89 3.67; H3 4.98 -0.34 4.13; H4 4.55 -1.42 2.80; H5 3.79 -1.65 4.39; C6 3.04 0.05 3.26; H7 3.30 0.74 2.45; H8 2.34 -0.73 2.32; C9 2.19 0.64 4.24; C10 2.06 0.29 5.64; H11 2.62 -0.50 6.15; C12 1.18 1.21 6.27; H13 0.95 1.24 7.34; C14 0.67 2.10 5.27; H15 -0.02 2.92 5.43; C16 1.22 1.70 4.02; H17 1.02 2.17 3.06; C18 -1.21 -0.85 3.24; H19 -0.53 -0.77 2.38; C20 -1.82 0.34 3.67; H21 -1.65 1.24 3.08; C22 -3.00 0.38 4.61; H23 -3.10 1.41 4.99; H24 -3.93 0.18 4.03; C25 -2.87 -0.60 5.79; H26 -3.44 -0.21 6.65; H27 -3.32 -1.57 5.55; C28 -1.42 -0.80 6.23; H29 -1.17 -0.38 7.21; C30 -0.57 -1.84 5.77; H31 0.23 -2.15 6.45; C32 -0.95 -2.87 4.73; H33 -1.54 -3.69 5.18; H34 -0.02 -3.33 4.35; C35 -1.71 -2.25 3.54; H36 -1.55 -2.88 2.65; H37 -2.79 -2.24 3.71; O38 2.15 -1.36 1.31; Rh(s) 0.69 -0.70 -0.04; Rh(s) 2.06 -3.04 -0.12; Rh(s) 3.41 -0.70 -0.16; O(l) -0.53 -4.49 1.20; O(l) 0.76 0.92 1.13; O(l) -0.56 3.31 1.16"}}, "notes": ["Rh(EtCp)(cod)* is bound differently on the clean face (C to 1 Rh (×2)), so the two faces' values are of unlike states.", "Some of the clean face's values are from a cell of another width."], "doubts": ["Some of these results are doubtful; see the notes after them."], "notes_on_the_results": {"doubts": ["Rh(EtCp)(cod)* has no bond to the surface, but a Bader charge of +0.60 e in rev-vdW-DF2. The energy of such a transfer of charge depends on the cell's area, and these functionals tend to overstate it."]}, "run_times": ["a search for a fragment's layers with the learned potential PET-MAD (133 atoms): 1,316 s on 16 vCPUs (AMD EPYC).", "anneals by molecular dynamics, and relaxations with a learned potential, and not DFT (112 atoms): 91 s on one shared H100.", "relaxations with a learned potential, and not DFT (112 atoms): 1 s on one shared H100.", "rev-vdW-DF2 relaxation of a slab in our DFT code, 5 runs (112 atoms): 83 to 118 s each on 16 vCPUs (AMD EPYC).", "rev-vdW-DF2 single point on a slab in our DFT code, with a search for lower electronic states, 4 runs (112 to 150 atoms): 72 to 1,153 s each on 16 vCPUs (AMD EPYC).", "a search for a fragment's poses with the learned potential PET-MAD (137 atoms): 1,999 s on 16 vCPUs (Intel Xeon).", "a search for a step's saddles with the learned potential PET-MAD, 2 runs (138 to 150 atoms): 2,979 to 4,820 s each on 16 vCPUs (AMD EPYC, Intel Xeon).", "a search for a fragment's poses among spectators with the learned potential PET-MAD (149 atoms): 490 s on 16 vCPUs (AMD EPYC).", "rev-vdW-DF2 search for a saddle and its ends in our DFT code, with the learned potential PET-MAD choosing the steps (150 atoms): 6,378 s on 16 vCPUs (Intel Xeon).", "r²SCAN+rVV10 single point on a slab in our DFT code, with a search for lower electronic states, 2 runs (112 to 150 atoms): 408 to 1,672 s each on 16 vCPUs (AMD EPYC).", "optB88-vdW single point on a slab in our DFT code, with a search for lower electronic states, 2 runs (112 to 150 atoms): 104 to 444 s each on 16 vCPUs (AMD EPYC, Intel Xeon).", "RPBE single point on a slab in our DFT code, with a search for lower electronic states, 2 runs (112 to 150 atoms): 100 to 116 s each on 16 vCPUs (AMD EPYC).", "rev-vdW-DF2 force constants of an adsorbate by finite differences in our DFT code, 7 runs (150 atoms): 1,318 to 5,213 s each on 16 vCPUs (AMD EPYC, Intel Xeon)."]}